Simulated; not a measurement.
{"formula": "RbMg4Bi2Sb", "space_group": "P4/mmm", "property": "spin–orbit splittings at the band edges", "method": {"name": "r²SCAN with spin–orbit coupling", "program": "dft", "known_error": "In our tests on 11 semiconductors with no atom heavier than tellurium, r²SCAN's split-off energies were typically 5% under the measured ones (in Carrier and Wei, arXiv:cond-mat/0403409), while its gaps are usually too narrow, and its spin splittings have had only one test against measurement (Sakano et al., arXiv:1205.3005)."}, "notes": ["The bands, and so the gap, were made self-consistent with spin–orbit coupling, with no atom moved.", "The crystal has an inversion, which with time reversal keeps every level twofold, so no band's spins are split.", "The remaining notes are on the crystal's structure and ground state.", "The ground state's two gaps alone don't show whether spin–orbit coupling has inverted the bands.", "Without spin–orbit coupling, the gap in r²SCAN+rVV10 of a compound of Pb, Bi or Po can be far wider than the real one, as it is in PbTe and Bi₂Te₃.", "With spin–orbit coupling a gap in r²SCAN+rVV10 is usually too narrow, unless the bands are inverted, so it needn't be nearer the real one than the gap without."], "caution": "Some of these results are doubtful; see the notes after them.", "values": {"r²SCAN_gap_without_the_coupling_eV": 1.08, "r²SCAN_gap_with_the_coupling_eV": 0.68, "valence_top_at": "Γ", "conduction_bottom_at": "M", "valence_spin_splitting_meV": 0, "valence_spin_splitting_coefficient_α_eV_Å": 0, "conduction_spin_splitting_meV": 0, "conduction_spin_splitting_coefficient_α_eV_Å": 0}, "structure": {"cell": {"a": 4.735, "c": 11.234}, "sites": [["Rb", "1a", 0, 0, 0], ["Mg", "4i", 0, 0.5, 0.3381], ["Bi", "2h", 0.5, 0.5, 0.1915], ["Sb", "1b", 0, 0, 0.5]], "relaxed_in": "r²SCAN+rVV10", "starting_structure": "a calculated one from the Open Quantum Materials Database"}, "ground_state": {"method": "r²SCAN+rVV10", "program": "dft", "energy_above_hull_meV_per_atom": 0, "magnetic_order": "none"}, "notes_on_the_results": {"notes": ["In so narrow a gap the coupling may have inverted the bands, which this calculation doesn't check.", "Without the coupling, neither edge is a threefold level that lies clear of the other bands, so no split-off energy is given."]}, "run_times": {"this_property": ["r²SCAN single point, 2 runs (8 atoms): 8 s (32 k-points) and 16 s (144 k-points) on 4 vCPUs (Intel Xeon).", "r²SCAN single point with band energies, 5 runs (8 atoms, 32 k-points): from 7 s (bands at 13 k-points) to 17 s (bands at 34 k-points) on 4 vCPUs (Intel Xeon), summing to 54 s.", "r²SCAN+SOC single point with band energies (8 atoms, 32 k-points, with a search for the band edges over many further k-points): 13 s on 16 vCPUs (Intel Xeon).", "Together these used 8.7 vCPU-minutes."]}}